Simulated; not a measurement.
{"formula": "FrAgCu2Se2", "space_group": "C2/m", "property": "refractive index and optical absorption", "method": {"name": "r²SCAN+rVV10 by independent particles, moved to HSE06's gap, without excitons, local fields, phonons or spin–orbit coupling", "program": "dft", "known_error": "In our tests on 54 crystals with direct gaps over 1.2 eV, it missed the refractive index measured below the gap by 3% on average, while Abbe numbers were about a quarter too high, and absorption near the edge was often only half the measured."}, "notes": ["The onsets share the error of HSE06's gap. In our tests on 80 compounds of Cu or Ag, HSE06 missed the measured gap by 0.35 eV on average, and was usually too narrow.", "Coordinates of k are in the reciprocal axes of the conventional cell.", "The remaining notes are on the crystal's structure and ground state.", "Nearly all the compounds of Fr from which the hull is built are copies of like elements' compounds, so a missing competing phase is likelier than usual.", "r²SCAN+rVV10 puts Cu's and Ag's filled d levels too high, so such a compound's gap is typically 0.6 to 1.1 eV too narrow, and can close."], "caution": "Some of these results are doubtful; see the notes after them.", "structure": {"cell": {"a": 9.894, "b": 5.296, "c": 7.057, "beta": 91.16}, "sites": [["Fr", "2a", 0, 0, 0], ["Ag", "2d", 0, 0.5, 0.5], ["Cu", "4f", 0.25, 0.25, 0.5], ["Se", "4i", 0.3176, 0, 0.7461]], "relaxed_in": "r²SCAN+rVV10", "starting_structure": "a guess, made by putting other elements into another crystal's structure, with its cell estimated from like compounds, by learned potentials and a fit to DFT's volumes"}, "values": {"refractive_index_at_long_wavelengths": 2.24, "electronic_permittivity": 5.03, "refractive_index_at_589_nm": 2.44, "refractive_index_at_589_nm_by_polarisation": {"along c": 2.25, "along a": 2.48, "along b": 2.58}, "birefringence_at_long_wavelengths": 0.167, "birefringence_at_589_nm": 0.336, "abbe_number": null, "onset_of_direct_absorption_at_1_per_μm_eV": 2.66, "onset_above_band_gap_eV": 0.03, "onset_of_direct_absorption_at_10_per_μm_eV": 3.0, "direct_absorption_at_589_nm_per_μm": 0, "efficiency_of_an_ideal_solar_cell_0.5_μm_thick_by_direct_absorption_percent": 9.4}, "ground_state": {"method": "r²SCAN+rVV10", "program": "dft", "energy_above_hull_meV_per_atom": 73, "magnetic_order": "none"}, "notes_on_the_results": {"notes": ["Every transition is moved up by 0.86 eV, which makes the least direct gap 2.65 eV, as in HSE06. That is also its band gap, to within 0.02 eV.", "The transition across r²SCAN+rVV10's least direct gap, at the zone-boundary point k = (0, 0, 0.5), is allowed: its Kane energy 2|p|²/m is 1.63 eV, as a mean over polarisations. Another strong transition lies only 0.15 eV higher, and isn't counted.", "Some polarisation reaches 1 per μm at 2.65 eV, and at 3.67 eV all of them do, a spread of 1.02 eV. The first polarisation lies along b and the last at 6° from c, 90° apart.", "Up to 10 eV, the mean ε₂, smoothed by 0.1 eV, has peaks of 4.5 at 3.5 eV, 6.6 at 5.2 eV and 4.5 at 6.4 eV.", "The mean index rises by 0.2439 from 656 to 486 nm, for an Abbe number of 5.9, which doesn't count, since the crystal absorbs at or near those wavelengths.", "Sunlight (AM1.5G) offers 4.7 mA/cm² above the band gap of 2.63 eV, of which a film 500 nm thick on a mirror, with no reflection at its front, absorbs 4.4. With only the radiative loss of a perfect absorber with that gap, a film's efficiency would be 9.4%.", "Spin–orbit coupling, which is left out, narrows the least direct gap by 0.06 eV, and may move the onsets by as much."]}, "run_times": {"this_property": ["HSE06 single point with band energies (6 atoms, 64 k-points, bands at 5 k-points): 11 s on 16 vCPUs (AMD EPYC).", "r²SCAN+rVV10 single point with independent-particle optics, 2 runs (6 atoms, 96 k-points): 59 s (1 k-point for the optics, 13 empty bands) and 6.2 min (33 empty bands, k·p interpolation between the k-points) on 4 vCPUs (Intel Xeon).", "Together these used 32 vCPU-minutes."]}}